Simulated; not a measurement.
{"formula": "Ta3Nb2Fe2", "space_group": "I4/mmm", "property": "Bader charges", "method": {"name": "r²SCAN, with Bader's analysis of the density", "program": "our DFT code", "known_error": "In our tests on over 100 crystals, our DFT code's and VASP's mean charges of an element differed by 0.01 e in the median, and by about 0.3 e at most, in perchlorates, where our DFT code's match a calculation with all the electrons."}, "notes": ["Sites are numbered by element in the order of the structure's list, and are given only where an element's atoms differ by 0.05 e or more.", "A Bader charge is not an oxidation state: in a salt it's usually smaller, and in an alloy it also counts how the atoms share the space.", "Our own script averages the atoms' charges, and gives any maximum of the density on a bond between two like atoms of a non-metal or metalloid to those atoms.", "Electrons between the atoms, as in an electride, count as an atom's unless the density has a maximum there.", "The values leave out spin–orbit coupling.", "The remaining notes are on the crystal's structure and ground state.", "r²SCAN puts the magnetic metals Cr, Fe and Co too low in energy beside many of their compounds, so one that has been made can seem unstable, most of all where that element is among its competing phases.", "r²SCAN can give a metal moments that are too large, or that the real one lacks, and can choose the wrong order."], "values": {"mean_charges_e": {"Ta": 0.49, "Nb": 0.06, "Fe": -0.79}, "charges_of_unlike_sites_e": {"Ta1": 0.78, "Ta2": 0.34}, "mean_basin_volumes_Å3": {"Ta": 16.4, "Nb": 16.5, "Fe": 14.7}}, "structure": {"cell": {"a": 3.172, "c": 22.163}, "sites": [["Ta", "2a", 0, 0, 0], ["Ta", "4e", 0, 0, 0.1343], ["Nb", "4e", 0, 0, 0.2869], ["Fe", "4e", 0, 0, 0.434]], "relaxed_in": "r²SCAN", "starting_structure": "a calculated one from the Alexandria database"}, "ground_state": {"method": "r²SCAN", "program": "our DFT code", "energy_above_hull_meV_per_atom": 50, "magnetic_order": "antiferromagnetic"}, "run_times": {"this_property": ["Our DFT code, r²SCAN single point with Bader charges (7 atoms, 1,024 k-points, spin-polarised): 2.8 min on 4 vCPUs (AMD EPYC)."]}}